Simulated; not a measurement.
{"series": "on β-Si₃N₄(0001) with 6.0 NH₂ and 6.0 NH per nm²: first SiH(NMe₂)₃ binds at N–H and loses NMe₂ as HNMe₂; and in this step the radical R takes a hydrogen from the grafted group's central atom", "what_changes": "the radical R", "about": "These values are gathered from the members' own records, and the series may have further members that aren't given here. A pair of members is compared in the methods that have both. The methods disagree on it if two put it in opposite orders, each by more than any stated margin, and it's otherwise too close to tell if one is within that margin. Signs are counted likewise. A percentage is null where the mean size is within the margin. Agreement between methods doesn't show that they're right.", "quantities": [{"quantity": "the largest rise on the whole way from the reactants to the products, any desorption included, in eV", "methods_and_checks": ["Plane-wave PAW DFT on slabs in VASP 6.6.1, with no zero-point terms. A learned potential proposed the structures, r²SCAN+rVV10 converged them, and any other method is a single point on those. This sort of step hasn't been checked against measurements. Where 17 of our saddles' energies from the gas were set against experiments, mostly for small molecules on silicon and metals, r²SCAN+rVV10 was off by 0.38 eV on average (70% of their mean size), and too low in 16. On the same structures the error was 0.30 eV (55%) in rev-vdW-DF2, 0.28 eV (51%) in RPBE. These checks, and any counts of repeated searches, are from calculations in our DFT code, another code. On our DFT code's structures for 81 cases, VASP's barriers and energies differed from that code's by a mean 0.016 eV in r²SCAN+rVV10 (1.4% of their mean size), by 0.009 eV or less in HSE06-D3(BJ) and RPBE (under 1%), and by 0.031 eV in rev-vdW-DF2 (3%). In the 38 quickest of 64 cases that were repeated whole, r²SCAN+rVV10's values differed by a median 0.013 eV (1%). But three of those searches ended with another path or site, and had values up to fourfold, or 1.5 eV, apart. RPBE has no dispersion term, so can put a state that dispersion binds, as it does a large adsorbed molecule, far too high. The methods' agreement is therefore also counted without it. A value “on a cluster” is a hybrid's on the slab, corrected to the named method on a cluster that is cut from it, and so isn't independent of that hybrid's."], "members": [{"member": "N", "note": "Its radical was aimed by rule, with no wider search.", "r²SCAN+rVV10": 0.56, "HSE06-D3(BJ)": 0.5, "rev-vdW-DF2": 0.45, "RPBE": 0.31}, {"member": "NH₂", "note": "No saddle was found. Its radical was aimed by rule, with no wider search.", "r²SCAN+rVV10": 0.29, "CCSD(T) on a cluster": 0.26, "HSE06-D3(BJ)": 0.29, "rev-vdW-DF2": 0.27, "RPBE": 0.0, "ωB97M-V on a cluster": 0.26}], "agreement": {"margin": 0.03, "all methods but RPBE and CCSD(T) on a cluster and ωB97M-V on a cluster": {"on_each_member's_sign": {"agree": 2, "disagree": 0}, "on_each_pair's_order": {"agree": 1, "disagree": 0}}, "all methods": {"on_each_member's_sign": {"agree": 1, "disagree": 0, "too_close_to_tell": 1}, "on_each_pair's_order": {"agree": 1, "disagree": 0}}, "HSE06-D3(BJ) against r²SCAN+rVV10": {"on_each_member's_sign": {"agree": 2, "disagree": 0}, "on_each_pair's_order": {"agree": 1, "disagree": 0}, "mean_difference": -0.03, "mean_absolute_difference_as_percent_of_the_mean_size": 7.1, "mean_absolute_difference_in_changes_between_members_as_percent_of_their_mean_size": 22.2}, "rev-vdW-DF2 against r²SCAN+rVV10": {"on_each_member's_sign": {"agree": 2, "disagree": 0}, "on_each_pair's_order": {"agree": 1, "disagree": 0}, "mean_difference": -0.065, "mean_absolute_difference_as_percent_of_the_mean_size": 15.3, "mean_absolute_difference_in_changes_between_members_as_percent_of_their_mean_size": 33.3}, "RPBE against r²SCAN+rVV10": {"on_each_member's_sign": {"agree": 1, "disagree": 0, "too_close_to_tell": 1}, "on_each_pair's_order": {"agree": 1, "disagree": 0}, "mean_difference": -0.27, "mean_absolute_difference_as_percent_of_the_mean_size": 63.5, "mean_absolute_difference_in_changes_between_members_as_percent_of_their_mean_size": 14.8}}}, {"quantity": "the adsorption energy, in eV", "methods_and_checks": ["Plane-wave PAW DFT on slabs in VASP 6.6.1, with no zero-point terms. A learned potential proposed the structures, r²SCAN+rVV10 converged them, and any other method is a single point on those. This sort of step hasn't been checked against measurements. Where 17 of our saddles' energies from the gas were set against experiments, mostly for small molecules on silicon and metals, r²SCAN+rVV10 was off by 0.38 eV on average (70% of their mean size), and too low in 16. On the same structures the error was 0.30 eV (55%) in rev-vdW-DF2, 0.28 eV (51%) in RPBE. These checks, and any counts of repeated searches, are from calculations in our DFT code, another code. On our DFT code's structures for 81 cases, VASP's barriers and energies differed from that code's by a mean 0.016 eV in r²SCAN+rVV10 (1.4% of their mean size), by 0.009 eV or less in HSE06-D3(BJ) and RPBE (under 1%), and by 0.031 eV in rev-vdW-DF2 (3%). In the 38 quickest of 64 cases that were repeated whole, r²SCAN+rVV10's values differed by a median 0.013 eV (1%). But three of those searches ended with another path or site, and had values up to fourfold, or 1.5 eV, apart. RPBE has no dispersion term, so can put a state that dispersion binds, as it does a large adsorbed molecule, far too high. The methods' agreement is therefore also counted without it. A value “on a cluster” is a hybrid's on the slab, corrected to the named method on a cluster that is cut from it, and so isn't independent of that hybrid's."], "members": [{"member": "N", "note": "Its radical was aimed by rule, with no wider search.", "r²SCAN+rVV10": -0.13, "HSE06-D3(BJ)": -0.09, "rev-vdW-DF2": -0.16, "RPBE": 0.05}, {"member": "NH₂", "note": "Its radical was aimed by rule, with no wider search.", "r²SCAN+rVV10": -0.23, "CCSD(T) on a cluster": -0.08, "HSE06-D3(BJ)": -0.18, "rev-vdW-DF2": -0.34, "RPBE": -0.04, "ωB97M-V on a cluster": -0.12}], "agreement": {"margin": 0.03, "all methods but RPBE and CCSD(T) on a cluster and ωB97M-V on a cluster": {"on_each_member's_sign": {"agree": 2, "disagree": 0}, "on_each_pair's_order": {"agree": 1, "disagree": 0}}, "all methods": {"on_each_member's_sign": {"agree": 1, "disagree": 1}, "on_each_pair's_order": {"agree": 1, "disagree": 0}}, "HSE06-D3(BJ) against r²SCAN+rVV10": {"on_each_member's_sign": {"agree": 2, "disagree": 0}, "on_each_pair's_order": {"agree": 1, "disagree": 0}, "mean_difference": 0.045, "mean_absolute_difference_as_percent_of_the_mean_size": 25.0, "mean_absolute_difference_in_changes_between_members_as_percent_of_their_mean_size": 10.0}, "rev-vdW-DF2 against r²SCAN+rVV10": {"on_each_member's_sign": {"agree": 2, "disagree": 0}, "on_each_pair's_order": {"agree": 1, "disagree": 0}, "mean_difference": -0.07, "mean_absolute_difference_as_percent_of_the_mean_size": 38.9, "mean_absolute_difference_in_changes_between_members_as_percent_of_their_mean_size": 80.0}, "RPBE against r²SCAN+rVV10": {"on_each_member's_sign": {"agree": 1, "disagree": 1}, "on_each_pair's_order": {"agree": 1, "disagree": 0}, "mean_difference": 0.185, "mean_absolute_difference_as_percent_of_the_mean_size": 102.8, "mean_absolute_difference_in_changes_between_members_as_percent_of_their_mean_size": 10.0}}}, {"quantity": "the reaction energy, in eV", "methods_and_checks": ["Plane-wave PAW DFT on slabs in VASP 6.6.1, with no zero-point terms. A learned potential proposed the structures, r²SCAN+rVV10 converged them, and any other method is a single point on those. This sort of step hasn't been checked against measurements. Where 17 of our saddles' energies from the gas were set against experiments, mostly for small molecules on silicon and metals, r²SCAN+rVV10 was off by 0.38 eV on average (70% of their mean size), and too low in 16. On the same structures the error was 0.30 eV (55%) in rev-vdW-DF2, 0.28 eV (51%) in RPBE. These checks, and any counts of repeated searches, are from calculations in our DFT code, another code. On our DFT code's structures for 81 cases, VASP's barriers and energies differed from that code's by a mean 0.016 eV in r²SCAN+rVV10 (1.4% of their mean size), by 0.009 eV or less in HSE06-D3(BJ) and RPBE (under 1%), and by 0.031 eV in rev-vdW-DF2 (3%). In the 38 quickest of 64 cases that were repeated whole, r²SCAN+rVV10's values differed by a median 0.013 eV (1%). But three of those searches ended with another path or site, and had values up to fourfold, or 1.5 eV, apart. RPBE has no dispersion term, so can put a state that dispersion binds, as it does a large adsorbed molecule, far too high. The methods' agreement is therefore also counted without it. A value “on a cluster” is a hybrid's on the slab, corrected to the named method on a cluster that is cut from it, and so isn't independent of that hybrid's."], "members": [{"member": "N", "note": "Its radical was aimed by rule, with no wider search.", "r²SCAN+rVV10": 0.37, "HSE06-D3(BJ)": 0.36, "rev-vdW-DF2": 0.24, "RPBE": 0.09}, {"member": "NH₂", "note": "Its radical was aimed by rule, with no wider search.", "r²SCAN+rVV10": -0.77, "HSE06-D3(BJ)": -0.8, "rev-vdW-DF2": -0.94, "RPBE": -0.91}], "agreement": {"margin": 0.03, "all methods but RPBE": {"on_each_member's_sign": {"agree": 2, "disagree": 0}, "on_each_pair's_order": {"agree": 1, "disagree": 0}}, "all methods": {"on_each_member's_sign": {"agree": 2, "disagree": 0}, "on_each_pair's_order": {"agree": 1, "disagree": 0}}, "HSE06-D3(BJ) against r²SCAN+rVV10": {"on_each_member's_sign": {"agree": 2, "disagree": 0}, "on_each_pair's_order": {"agree": 1, "disagree": 0}, "mean_difference": -0.02, "mean_absolute_difference_as_percent_of_the_mean_size": 3.5, "mean_absolute_difference_in_changes_between_members_as_percent_of_their_mean_size": 1.8}, "rev-vdW-DF2 against r²SCAN+rVV10": {"on_each_member's_sign": {"agree": 2, "disagree": 0}, "on_each_pair's_order": {"agree": 1, "disagree": 0}, "mean_difference": -0.15, "mean_absolute_difference_as_percent_of_the_mean_size": 26.3, "mean_absolute_difference_in_changes_between_members_as_percent_of_their_mean_size": 3.5}, "RPBE against r²SCAN+rVV10": {"on_each_member's_sign": {"agree": 2, "disagree": 0}, "on_each_pair's_order": {"agree": 1, "disagree": 0}, "mean_difference": -0.21, "mean_absolute_difference_as_percent_of_the_mean_size": 36.8, "mean_absolute_difference_in_changes_between_members_as_percent_of_their_mean_size": 12.3}}}]}